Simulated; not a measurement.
{"formula": "FeTaO4", "space_group": "Pbcn", "property": "a calculation that gave no result", "of": {"calculation": "magnetocrystalline anisotropy", "settings": {"functional": "r2SCAN", "self-consistent": false}}, "method": {"name": "magnetocrystalline anisotropy, for the crystal as relaxed in r²SCAN+U (U = 2.5 eV on Fe)", "program": "dft"}, "notes": ["The remaining notes are on the crystal's structure and ground state.", "In our tests on oxides, the gap in r²SCAN with a U missed measured ones by 0.5 eV on average, and was about as often too wide as too narrow.", "r²SCAN+U can choose the wrong magnetic order, or give one to a crystal that really has none."], "structure": {"cell": {"a": 4.678, "b": 5.633, "c": 10.066}, "sites": [["Fe", "4a", 0, 0, 0], ["Ta", "4c", 0, 0.332, 0.25], ["O", "8d", 0.2126, 0.2712, 0.0856], ["O", "8d", 0.2276, 0.0381, 0.3293]], "relaxed_in": "r²SCAN+U (U = 2.5 eV on Fe)", "starting_structure": "a calculated one from the Alexandria database"}, "ground_state": {"method": "r²SCAN+U", "program": "dft", "energy_above_hull_meV_per_atom": 10, "magnetic_order": "antiferromagnetic"}, "notes_on_the_results": {"notes": ["The anisotropy is not settled, since the spins' response to spin–orbit coupling comes out unstable. An unstable response may be the method's fault, or the calculated collinear order may be no minimum.", "The remaining notes are on the crystal's structure and ground state.", "The crystal lies 10 meV per atom above another structure of this formula, one from the Materials Project in space group P2/c."]}, "run_times": {"this_calculation": ["r²SCAN single point with force-theorem magnetic anisotropy, stopped by an error, 3 runs (24 atoms, 40 k-points, spin-polarised): 40 to 48 s each on 16 vCPUs, summing to 2.2 min."]}}